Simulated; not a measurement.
{"formula": "Ca2Au3Al", "space_group": "Fmmm", "property": "Bader charges", "method": {"name": "r²SCAN, with Bader's analysis of the density", "program": "our DFT code", "known_error": "In our tests on over 100 crystals, our DFT code's and VASP's mean charges of an element differed by 0.01 e in the median, and by about 0.3 e at most, in perchlorates, where our DFT code's match a calculation with all the electrons."}, "notes": ["Sites are numbered by element in the order of the structure's list, and are given only where an element's atoms differ by 0.05 e or more.", "A Bader charge is not an oxidation state: in a salt it's usually smaller, and in an alloy it also counts how the atoms share the space.", "Our own script averages the atoms' charges, and gives any maximum of the density on a bond between two like atoms of a non-metal or metalloid to those atoms.", "Electrons between the atoms, as in an electride, count as an atom's unless the density has a maximum there.", "The values leave out spin–orbit coupling."], "caution": "The crystal's structure or ground state is in some doubt; see the notes after the results.", "structure": {"cell": {"a": 7.328, "b": 9.242, "c": 15.832}, "sites": [["Ca", "8f", 0.25, 0.25, 0.25], ["Ca", "8g", 0.2406, 0, 0], ["Au", "8i", 0, 0, 0.1741], ["Au", "16m", 0, 0.2346, 0.412], ["Al", "8i", 0, 0, 0.3328]], "relaxed_in": "r²SCAN", "starting_structure": "a calculated one from the Alexandria database"}, "values": {"mean_charges_e": {"Ca": 1.44, "Au": -1.4, "Al": 1.32}, "charges_of_unlike_sites_e": {"Au1": -1.48, "Au2": -1.36}, "mean_basin_volumes_Å3": {"Ca": 13.7, "Au": 31.4, "Al": 12.5}}, "ground_state": {"method": "r²SCAN", "program": "our DFT code", "energy_above_hull_meV_per_atom": 60, "magnetic_order": "none"}, "notes_on_the_results": {"notes": ["The remaining notes are on the crystal's structure and ground state.", "Another structure of this formula, one built by analogy with a form of Sm₂Ag₃Al, in space group Cm, lies 42 meV per atom below the crystal."]}, "run_times": {"this_property": ["Our DFT code, r²SCAN single point with Bader charges (12 atoms, 320 k-points): 54 s on 4 vCPUs (Intel Xeon)."]}}